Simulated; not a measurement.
{"formula": "Cu2InGaTe4", "space_group": "I-42m", "property": "infrared spectrum", "method": {"name": "r²SCAN+rVV10, from the harmonic vibrations at Γ and the Born charges, with the response to a field in r²SCAN", "program": "dft", "known_error": "In our tests of r²SCAN on 200 measured infrared and Raman lines of 41 crystals, half of the frequencies were within 1.6% and nine in ten within 7%, soft ones worst, but no intensity was compared with a measurement."}, "notes": ["By symmetry, the optical modes are 2A1 + 2B1, seen in Raman spectra alone; 4B2 + 6E, seen in both Raman and infrared spectra; and A2, seen in neither.", "The lines are at their harmonic, transverse frequencies. Stability away from Γ wasn't calculated. Only some are described one by one, mostly the strongest. Intensities are areas, averaged over directions and for a mole of the formula as it's written. A relative one has the largest as 100. Brackets give the direction of the field that is absorbed. Only the main shares of the kinetic energy are given. A line with no motion named may still stretch bonds.", "The remaining notes are on the crystal's structure and ground state.", "The ground state's two gaps alone don't show whether spin–orbit coupling has inverted the bands.", "r²SCAN+rVV10 puts Cu's and Ag's filled d levels too high, so such a compound's gap is typically 0.6 to 1.1 eV too narrow, and can close.", "With spin–orbit coupling a gap in r²SCAN+rVV10 is usually too narrow, unless the bands are inverted, so it needn't be nearer the real one than the gap without."], "caution": "Some of these results are doubtful; see the notes after them.", "values": {"infrared_active_lines": 10, "strongest_line_cm-1": null}, "structure": {"cell": {"a": 6.108, "c": 12.147}, "sites": [["Cu", "4d", 0, 0.5, 0.25], ["In", "2a", 0, 0, 0], ["Ga", "2b", 0, 0, 0.5], ["Te", "8i", 0.2376, 0.2376, 0.3631]], "relaxed_in": "r²SCAN+rVV10", "starting_structure": "a calculated one from the Alexandria database"}, "ground_state": {"method": "r²SCAN+rVV10", "program": "dft", "energy_above_hull_meV_per_atom": 4, "magnetic_order": "none"}, "notes_on_the_results": {"notes": ["The response to a field didn't converge with the k-points. The DFT code puts the error of ε∞ at 4.1. So the spectrum's numbers are only as calculated, and none but the number of lines counts as a value.", "Of the other modes, the infrared spectrum allows those at 68 and 76 cm⁻¹, and forbids those at 66, 133, 135, 146 and 172 cm⁻¹.", "The second strongest line, at 192 cm⁻¹, is 94% as strong as the strongest, so a small error could make them change places.", "The Born charges, as means over directions and each element's atoms, are 0.78 for Cu, 2.83 for In, 2.54 for Ga and −1.73 for Te.", "The highest longitudinal wave lies at 225 cm⁻¹.", "Spin–orbit coupling more than halves the gap in r²SCAN+rVV10, so these values, which leave it out, may be far off."]}, "run_times": {"this_property": ["r²SCAN+rVV10 finite-difference Γ-point phonons with their ground state (8 atoms, 200 k-points): 9.1 min on 16 vCPUs (Intel Xeon).", "r²SCAN DFPT permittivity and Born charges with their ground state (8 atoms, 200 k-points, 800-point k-mesh for the field's response in a reduced basis): 3.4 min on 16 vCPUs (AMD EPYC).", "r²SCAN DFPT permittivity and Born charges with their ground state (8 atoms, 800 k-points, 1,920-point k-mesh for the field's response in a reduced basis): 12 min on 32 vCPUs (AMD EPYC).", "Together these used 9.8 vCPU-hours."]}}